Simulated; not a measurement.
{"formula": "CaZrPd2", "space_group": "P4/mmm", "property": "electric field gradients and quadrupole couplings", "method": {"name": "r²SCAN", "program": "our DFT code", "known_error": "In our tests on 74 crystals, 83 quadrupole couplings of various elements lay typically 10% from the measured ones, and within 25% four times in five, though small ones can be far off."}, "notes": ["The gradients are for atoms at rest. Vzz is the tensor's principal value of largest size. A coupling is the size of eQVzz/h, for the isotope's tabulated quadrupole moment Q (Stone, IAEA, INDC(NDS)-0833, 2021).", "The gradient at Pd is what is left of large parts that cancel. In our repeats of gradients over 0.3 × 10²¹ V/m² that passed our other checks, our DFT code's and VASP's sizes differed by over a quarter at 3 of 36 sites of Pd and 12 of 55 of Pt."], "caution": "Some of these results are doubtful; see the notes after them.", "values": {"sites": {"Ca": {"Vzz_1e21_V_per_m2": -2.76, "asymmetry": 0.0, "Vzz_axis": "along c (towards a neighbouring Zr)", "isotope": "43Ca", "quadrupole_coupling_size_MHz": 2.72, "highest_NQR_line_MHz": 0.583}, "Zr": {"Vzz_1e21_V_per_m2": 4.36, "asymmetry": 0.0, "isotope": "91Zr", "quadrupole_coupling_size_MHz": 18.6, "highest_NQR_line_MHz": 5.57}, "Pd": {"Vzz_1e21_V_per_m2": -5.2, "asymmetry": 0.0, "isotope": "105Pd", "quadrupole_coupling_size_MHz": 83.0, "highest_NQR_line_MHz": 24.9}}}, "structure": {"cell": {"a": 3.395, "c": 7.153}, "sites": [["Ca", "1a", 0, 0, 0], ["Zr", "1b", 0, 0, 0.5], ["Pd", "2h", 0.5, 0.5, 0.296]], "relaxed_in": "r²SCAN", "starting_structure": "a calculated one from the Open Quantum Materials Database"}, "ground_state": {"method": "r²SCAN", "program": "our DFT code", "energy_above_hull_meV_per_atom": 1, "magnetic_order": "none"}, "notes_on_the_results": {"notes": ["At Zr and Pd, a coarser mesh of k-points may change the gradient by up to a quarter, or by 0.04 × 10²¹ V/m² where it is small."]}, "run_times": {"this_property": ["Our DFT code, r²SCAN single point with electric field gradients (4 atoms, 11,638 k-points): 16 s on 16 vCPUs (AMD EPYC).", "Our DFT code, r²SCAN single point with electric field gradients (4 atoms, 4,624 k-points): 21 s on 4 vCPUs (AMD EPYC).", "Together these used 5.7 vCPU-minutes."]}}